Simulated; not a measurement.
{"material": "amorphous SiO₂/largely crystalline HfO₂ with an oxide layer of 75% W and 25% Rb", "family": "dipole layers between amorphous silica and largely crystalline hafnia", "design": {"dopant": "W", "codopant": "Rb", "share": 25}, "added_cations_1e14_per_cm2": {"Rb": 1.81, "W": 5.44}, "method": "Learned potentials made this structure. NEP89 quenched the two films, and PET-MAD relaxed them, and then, with every mass set to 25 u, melted the middle of the stack at 5000 K, held it at 3200 K for 4.5 ps, cooled it to 1400 K in 9 ps and then to 100 K, and relaxed it. r²SCAN at 500 eV (PAW, Γ point, dipole correction) then relaxed it for up to 12 steps, towards 0.12 eV/Å. Atoms tagged 0 stayed where the potentials put them, and those tagged 2 moved as one body. The undoped stacks' and crystalline oxides' values were calculated beforehand in the DFT code, with the same PAW files. A threshold shift is the vacuum step of a blank, which is the same stack with a layer of HfO₂, less this stack's.", "check_against_measurements": "This method missed its check: for six elements, differences between mean shifts were 0.32 V off, where 0.25 was allowed and predicting no change gives 0.44. That supports a large change's direction, and not its size. The other quantities are unchecked. No measured shift was compared for Rb. No measured shift was compared for W.", "limits": "There is no silicon channel, gate metal or fixed charge, and the layer was put at the interface by hand. The potentials have no explicit long-range electrostatics. PET-MAD's energies favour large dipoles more than r²SCAN's do, so it probably exaggerates differences between layers. The slab's free faces can set its gap. The melt's height is fixed by an assumed volume for each oxide, which the added thickness mostly repeats.", "note": "This is one small glass. Its step scatters from glass to glass by 0.6 to 1.2 V, depending on the layer, so only the mean of many is a prediction. A state's shares are as the DFT code divides it among the atoms, and another division would give other shares.", "zero_of_the_shifts": "The blank only adds HfO₂ to HfO₂, which should shift nothing, yet its vacuum step lies 0.26 ± 0.05 V from that of the stack with no layer, for an unknown cause. So the zero of these shifts is unsure by about that much, and those from the blank were mostly more negative than the measured ones.", "threshold_shift_of_all_cells_V": {"mean": -0.943, "standard_error": 0.091, "cells": 125, "mean_from_the_stack_with_no_layer": -0.665}, "r2SCAN": {"vacuum_step_hafnia_less_silica_eV": 0.383, "slab_gap_eV": 2.808, "highest_filled_state_shares": {"O": 0.95, "Si": 0.0, "Hf": 0.04, "W": 0.01, "Rb": 0.0}, "lowest_empty_state_shares": {"O": 0.38, "Si": 0.0, "Hf": 0.06, "W": 0.55, "Rb": 0.0}, "threshold_shift_V": -2.06, "largest_force_left_eV_per_angstrom": 0.086, "dopants": {"Rb": {"effective_coordination_number": 4.46, "oxygen_bond_angstrom": 2.888, "share_of_its_oxygens_on_Si": 0.11, "share_of_its_oxygens_on_Hf": 0.22}, "W": {"effective_coordination_number": 4.43, "oxygen_bond_angstrom": 1.836, "share_of_its_oxygens_on_Si": 0.0, "share_of_its_oxygens_on_Hf": 0.7}}, "Si_O_Si_bridges": 48, "oxygens_on_one_Si": 0, "O_O_bonds": 0}, "structure_from_the_learned_potentials": {"cell_angstrom": [10.5, 10.5, 30.0], "elements": "O O O O Si O O Si Si Si O O Si O O O O Si Si O O O O O Si Si O Si O O O O O Si Si Si O Si Si Si Si O O O O O O Si O O O O O O O O O O Si Si Si O O Si O O Si O O O Si O O O Hf O O Hf O O O Hf O O Hf O Hf Hf O O O O Hf Hf Hf O O O Hf Hf O O O O O O O Hf Hf Hf Hf O O Hf Hf O O O O Hf O O Hf Hf O Hf O Hf O O O Hf O O O O O O Hf O O O O O O W W O O W O O O Rb O O O O O O O Rb O O O W W O O O W", "tags": "010010111110011101101110100110101000000001110010011010100001000001101110212112121222212221121112211222222211111112221111121121121212121222221211111111111111111111111111111", "positions_angstrom": [[6.782, 2.084, 7.244], [9.487, 8.446, 10.287], [2.41, 1.189, 8.041], [6.141, 0.869, 5.004], [1.238, 6.445, 11.773], [6.708, 7.78, 6.272], [5.43, 7.331, 12.059], [10.478, 0.9, 11.248], [10.362, 5.288, 9.513], [6.576, 8.402, 11.587], [2.493, 3.136, 11.679], [4.824, 8.987, 5.125], [7.979, 6.825, 6.69], [4.934, 2.04, 11.709], [4.54, 6.109, 9.807], [0.938, 6.319, 10.179], [10.348, 5.186, 7.926], [2.497, 0.313, 9.432], [8.444, 7.409, 9.588], [9.706, 1.882, 7.646], [1.418, 0.8, 10.531], [8.026, 8.369, 12.426], [8.895, 5.88, 10.002], [5.014, 4.557, 7.441], [5.276, 0.696, 10.846], [10.426, 5.354, 6.31], [1.465, 5.712, 5.858], [0.936, 3.552, 11.609], [2.168, 9.285, 9.044], [2.702, 5.34, 8.136], [0.254, 3.84, 10.152], [10.083, 3.88, 5.754], [0.075, 2.264, 12.171], [9.359, 0.531, 8.481], [7.016, 2.098, 5.631], [4.957, 0.007, 5.732], [5.346, 5.989, 5.182], [6.513, 0.741, 8.101], [1.21, 9.049, 7.764], [5.143, 7.518, 5.792], [9.977, 2.309, 6.1], [6.976, 7.86, 10.101], [10.116, 10.138, 12.23], [0.805, 4.975, 12.423], [9.336, 6.486, 5.815], [7.905, 10.429, 8.119], [3.896, 0.225, 10.186], [2.366, 6.455, 7.009], [0.948, 1.643, 5.765], [5.974, 9.925, 11.613], [6.211, 1.15, 9.62], [7.331, 5.355, 6.88], [0.213, 7.559, 12.415], [8.602, 1.874, 5.291], [4.076, 3.552, 9.668], [1.222, 7.476, 7.554], [6.362, 3.542, 5.231], [3.753, 7.246, 6.655], [2.174, 0.802, 6.445], [4.353, 6.256, 11.44], [5.979, 4.816, 6.161], [10.334, 9.829, 8.04], [5.356, 10.391, 7.33], [4.13, 4.898, 8.757], [1.809, 9.721, 6.417], [2.838, 6.727, 11.899], [4.058, 3.351, 11.293], [3.577, 0.885, 5.624], [9.389, 0.931, 10.057], [4.589, 4.727, 11.976], [9.585, 8.628, 11.896], [8.545, 7.534, 8.01], [7.635, 5.619, 23.169], [0.679, 10.337, 19.55], [2.383, 6.738, 23.466], [2.411, 4.225, 21.346], [5.894, 1.134, 17.676], [9.385, 1.487, 23.467], [9.307, 9.449, 21.03], [7.633, 8.146, 22.977], [0.403, 7.247, 19.278], [4.133, 4.155, 24.566], [4.125, 2.898, 22.983], [5.884, 8.111, 24.929], [2.383, 1.49, 23.467], [4.265, 9.663, 19.175], [5.885, 6.737, 23.461], [4.133, 9.404, 24.564], [2.386, 5.304, 24.996], [2.332, 1.662, 21.336], [4.499, 9.823, 15.968], [0.63, 8.145, 22.98], [7.634, 8.276, 20.846], [7.758, 8.27, 17.409], [4.044, 3.203, 20.892], [5.887, 5.303, 24.99], [0.632, 2.896, 22.985], [7.436, 9.825, 16.117], [5.868, 0.533, 19.754], [5.884, 1.488, 23.466], [9.384, 2.86, 24.938], [2.381, 8.112, 24.935], [5.884, 0.052, 24.993], [2.385, 0.054, 24.994], [4.133, 0.373, 23.174], [7.633, 2.895, 22.982], [0.557, 4.322, 19.233], [9.56, 5.719, 19.696], [7.692, 3.21, 20.851], [0.823, 3.17, 20.919], [4.079, 8.253, 20.867], [2.541, 0.009, 17.72], [5.96, 9.494, 21.068], [0.633, 9.4, 24.565], [7.634, 9.4, 24.563], [9.384, 0.05, 24.994], [5.826, 6.956, 21.178], [2.354, 7.223, 21.403], [7.705, 6.857, 19.246], [9.251, 0.48, 19.652], [9.356, 6.985, 21.345], [7.634, 0.37, 23.176], [3.865, 8.479, 17.43], [5.602, 5.918, 19.269], [9.383, 8.109, 24.932], [0.697, 8.431, 20.845], [9.537, 1.744, 21.217], [7.635, 4.154, 24.562], [5.819, 1.838, 21.383], [9.383, 5.303, 24.992], [1.74, 2.246, 19.044], [0.634, 4.152, 24.569], [9.717, 5.607, 17.51], [5.883, 2.863, 24.934], [5.921, 4.296, 20.522], [0.634, 0.369, 23.175], [0.636, 5.618, 23.176], [2.382, 2.862, 24.939], [9.386, 6.736, 23.463], [4.125, 8.148, 22.98], [9.414, 4.308, 21.206], [4.133, 5.621, 23.175], [3.713, 4.344, 19.08], [7.682, 9.608, 19.046], [5.806, 5.082, 14.57], [2.534, 0.47, 19.42], [5.961, 0.396, 16.07], [4.228, 7.054, 15.86], [5.819, 7.773, 17.725], [5.765, 6.109, 15.94], [8.429, 3.416, 16.076], [3.965, 7.086, 19.193], [1.949, 5.591, 17.341], [1.309, 1.05, 15.514], [3.148, 3.08, 16.716], [9.58, 1.762, 18.042], [9.731, 8.281, 17.099], [5.825, 5.067, 17.426], [4.108, 1.607, 19.561], [8.312, 4.081, 18.954], [0.613, 3.462, 16.74], [8.644, 5.183, 13.918], [0.382, 6.619, 15.234], [2.504, 9.619, 20.819], [7.553, 1.629, 19.647], [2.281, 3.914, 17.946], [9.436, 3.502, 17.465], [6.007, 1.546, 14.806], [7.381, 6.974, 15.796], [1.953, 8.103, 17.01], [0.524, 6.95, 16.908]]}, "structure_after_r2SCAN": {"cell_angstrom": [10.5, 10.5, 30.0], "elements": "O O O O Si O O Si Si Si O O Si O O O O Si Si O O O O O Si Si O Si O O O O O Si Si Si O Si Si Si Si O O O O O O Si O O O O O O O O O O Si Si Si O O Si O O Si O O O Si O O O Hf O O Hf O O O Hf O O Hf O Hf Hf O O O O Hf Hf Hf O O O Hf Hf O O O O O O O Hf Hf Hf Hf O O Hf Hf O O O O Hf O O Hf Hf O Hf O Hf O O O Hf O O O O O O Hf O O O O O O W W O O W O O O Rb O O O O O O O Rb O O O W W O O O W", "tags": "010010111110011101101110100110101000000001110010011010100001000001101110212112121222212221121112211222222211111112221111121121121212121222221211111111111111111111111111111", "positions_angstrom": [[6.782, 2.084, 7.244], [9.485, 8.445, 10.281], [2.41, 1.189, 8.041], [6.141, 0.869, 5.004], [1.228, 6.446, 11.77], [6.708, 7.78, 6.272], [5.416, 7.342, 12.038], [10.465, 0.904, 11.243], [10.348, 5.288, 9.517], [6.567, 8.408, 11.578], [2.482, 3.136, 11.646], [4.824, 8.987, 5.125], [7.979, 6.825, 6.69], [4.939, 2.057, 11.704], [4.538, 6.113, 9.796], [0.924, 6.32, 10.174], [10.348, 5.186, 7.926], [2.493, 0.312, 9.436], [8.439, 7.411, 9.591], [9.706, 1.882, 7.646], [1.396, 0.79, 10.512], [8.016, 8.376, 12.41], [8.879, 5.879, 9.992], [5.014, 4.557, 7.441], [5.27, 0.709, 10.85], [10.426, 5.354, 6.31], [1.465, 5.712, 5.858], [0.927, 3.555, 11.605], [2.182, 9.284, 9.03], [2.702, 5.34, 8.136], [0.245, 3.842, 10.146], [10.083, 3.88, 5.754], [0.065, 2.268, 12.152], [9.359, 0.531, 8.481], [7.016, 2.098, 5.631], [4.957, 0.007, 5.732], [5.346, 5.989, 5.182], [6.513, 0.741, 8.101], [1.21, 9.049, 7.764], [5.143, 7.518, 5.792], [9.977, 2.309, 6.1], [6.971, 7.869, 10.091], [10.103, 10.139, 12.208], [0.803, 4.978, 12.416], [9.336, 6.486, 5.815], [7.905, 10.429, 8.119], [3.883, 0.242, 10.198], [2.366, 6.455, 7.009], [0.948, 1.643, 5.765], [5.968, 9.931, 11.596], [6.194, 1.153, 9.61], [7.331, 5.355, 6.88], [0.206, 7.562, 12.409], [8.602, 1.874, 5.291], [4.08, 3.554, 9.663], [1.222, 7.476, 7.554], [6.362, 3.542, 5.231], [3.753, 7.246, 6.655], [2.174, 0.802, 6.445], [4.342, 6.264, 11.432], [5.979, 4.816, 6.161], [10.334, 9.829, 8.04], [5.356, 10.391, 7.33], [4.13, 4.898, 8.757], [1.809, 9.721, 6.417], [2.826, 6.734, 11.874], [4.051, 3.359, 11.293], [3.577, 0.885, 5.624], [9.373, 0.94, 10.051], [4.572, 4.739, 11.969], [9.576, 8.628, 11.893], [8.545, 7.534, 8.01], [7.571, 5.662, 23.241], [0.615, 10.349, 19.62], [2.319, 6.781, 23.538], [2.346, 4.264, 21.38], [5.832, 1.169, 17.748], [9.321, 1.529, 23.539], [9.234, 9.49, 21.119], [7.569, 8.188, 23.049], [0.334, 7.278, 19.342], [4.069, 4.197, 24.638], [4.061, 2.94, 23.055], [5.82, 8.153, 25.001], [2.319, 1.532, 23.539], [4.219, 9.653, 19.226], [5.821, 6.779, 23.533], [4.069, 9.446, 24.636], [2.322, 5.347, 25.068], [2.257, 1.706, 21.4], [4.478, 9.77, 16.086], [0.566, 8.187, 23.052], [7.574, 8.302, 20.928], [7.734, 8.231, 17.518], [3.981, 3.23, 20.969], [5.823, 5.345, 25.061], [0.568, 2.938, 23.056], [7.378, 9.804, 16.238], [5.808, 0.551, 19.831], [5.821, 1.53, 23.538], [9.32, 2.902, 25.009], [2.317, 8.154, 25.007], [5.82, 0.094, 25.064], [2.321, 0.096, 25.065], [4.069, 0.415, 23.245], [7.569, 2.937, 23.053], [0.454, 4.323, 19.275], [9.499, 5.747, 19.78], [7.633, 3.226, 20.931], [0.756, 3.208, 20.995], [4.023, 8.263, 20.936], [2.487, 0.066, 17.796], [5.903, 9.527, 21.146], [0.57, 9.443, 24.636], [7.57, 9.442, 24.634], [9.321, 0.092, 25.066], [5.769, 6.984, 21.227], [2.288, 7.265, 21.461], [7.67, 6.868, 19.318], [9.186, 0.491, 19.737], [9.307, 7.028, 21.414], [7.57, 0.413, 23.247], [3.834, 8.41, 17.52], [5.551, 5.908, 19.334], [9.319, 8.151, 25.004], [0.634, 8.465, 20.918], [9.486, 1.784, 21.27], [7.572, 4.196, 24.634], [5.752, 1.871, 21.449], [9.319, 5.345, 25.063], [1.672, 2.279, 19.099], [0.57, 4.194, 24.64], [9.635, 5.656, 17.577], [5.819, 2.905, 25.006], [5.863, 4.32, 20.612], [0.57, 0.411, 23.246], [0.572, 5.66, 23.247], [2.319, 2.904, 25.011], [9.322, 6.779, 23.534], [4.061, 8.19, 23.051], [9.345, 4.352, 21.294], [4.069, 5.664, 23.246], [3.667, 4.323, 19.122], [7.615, 9.602, 19.119], [5.814, 5.094, 14.63], [2.481, 0.489, 19.49], [5.91, 0.374, 16.166], [4.187, 7.011, 15.931], [5.787, 7.692, 17.788], [5.749, 6.099, 16.022], [8.337, 3.461, 16.181], [3.913, 7.071, 19.263], [1.868, 5.606, 17.441], [0.939, 0.922, 15.789], [3.032, 3.106, 16.739], [9.484, 1.764, 18.092], [9.694, 8.341, 17.158], [5.808, 5.034, 17.489], [4.041, 1.607, 19.654], [8.238, 4.106, 19.041], [0.515, 3.495, 16.812], [8.721, 5.235, 14.104], [0.376, 6.68, 15.325], [2.467, 9.66, 20.891], [7.493, 1.631, 19.74], [2.211, 3.912, 18.013], [9.358, 3.517, 17.564], [5.954, 1.444, 14.826], [7.358, 6.981, 15.866], [1.912, 8.118, 17.138], [0.47, 6.977, 17.015]]}, "run_times": ["melt and quench of 2 cells with the learned potential PET-MAD, 64 runs (171 atoms): 2,789 to 5,677 s each on 4 vCPUs (AMD EPYC, Intel Xeon).", "r²SCAN relaxation, 128 runs (171 atoms): 146 to 1,477 s each on 16 vCPUs (AMD EPYC, Intel Xeon).", "HSE06 single point, 4 runs (171 atoms): 483 to 1,180 s each on 16 vCPUs (AMD EPYC, Intel Xeon)."]}